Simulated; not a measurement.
{"material": "amorphous Ti₀.₇Si₀.₃O₁.₂₂N₀.₅₂ on Ge", "family": "amorphous insulators on silicon, germanium and other cubic channels", "design": {"channel": "Ge", "host": "Ti", "guest": "Si", "share": 0.3, "nitrogen": 0.3}, "what": "one periodic stack of amorphous Ti₀.₇Si₀.₃O₁.₂₂N₀.₅₂ and Ge(001), with two interfaces", "formula": "Ti35Ge88N30O71Si15", "method": "A stack is periodic, with two abrupt interfaces on Ge(001), and has no native oxide, interlayer, hydrogen or fixed charge. The insulator has just enough extra anions to take the electrons of the faces' cut bonds. The insulator was melted and quenched between the faces by the learned potential PET-MAD, with every mass set to 25 u, under restraints that keep the channel whole, its back bonds free of anions, the anions apart and the film unpolarised. Then r²SCAN relaxed it for up to about eight steps at one k-point, with the channel's inner planes held, and lined up the two sides by the potentials at their atoms. The insulator's edges are medians over 6 cells of the glass alone, which PET-MAD quenched and r²SCAN relaxed. They are from PBE0 with 1/ε∞ of exact exchange, in one snapshot of PET-MAD's zero-point and 300 K vibrations. The channel's edges are HSE06's at r²SCAN's lattice, with the valence edge raised as spin–orbit coupling raises r²SCAN's. The code is our DFT code, but for the channel's lattice and spin–orbit shift and the glass's ε∞, which are VASP's.", "check_against_measurements": {"summary": "This method failed its check, against internal photoemission from one group on 12 channels and photoemission from seven groups on silicon. Between channels, a change in the insulator's conduction edge over the channel's valence edge was 0.68 eV off (root mean square), where 0.5 was allowed and predicting no change gives 0.70. A change of insulator was 0.69 eV off for electrons, against 0.64, and 0.87 for holes, against 0.92. Without silica, both were about twice as far off as predicting no change. Against internal photoemission, the conduction edges of insulators other than silica lay 0.5 eV too low on silicon, on average, and 0.5 eV too high on germanium. Barriers for holes were 0.7 eV too high on average, and Al₂O₃'s and HfO₂'s on silicon 0.9 to 2.3 eV too high. Nine of the alloy channels weren't compared, SiGe among them. The channel's gap, which the barrier for electrons subtracts, is unchecked, as are the density, the permittivity and the bonds.", "properties": {}}, "caveats": ["The potential feels no long-range field, and it sets where the ions near the interface end up, and so the interface's dipole. Melting eight pairs again in r²SCAN moved their mean barriers by up to 0.7 eV, and the standard errors leave that out.", "A stack has a gap if r²SCAN gives it over 0.3 eV at its one k-point. The others are averaged in, and the mean is unsound if they are the majority.", "By our own rule, a cell is partly crystallised if its cations' strongest Bragg peak is over half a perfect crystal's. Glassy ones have 0.15 to 0.4 of it, and some lie between.", "The hybrid's gaps of these glasses can miss those of real films by about 2 eV either way. Silica's is 9.9 eV against a measured 8.9 (Afanas'ev and Stesmans, 2000)."], "this_stack": {"electron_barrier_ev": 0.574, "hole_barrier_ev": 2.718, "r2scan_gap_at_one_k_point_ev": 0.409}, "mean_of_all_stacks": {"electron_barrier_ev": 1.209, "hole_barrier_ev": 2.083, "percent_with_a_gap": 90.0}, "partly_crystallised": false, "strongest_bragg_peak_of_the_cations": 0.182, "mean_atom_of_the_channel_faces": {"bonds_to_insulator_anions": 2.125, "bonds_to_insulator_cations": 0.188, "bonds_along_the_face": 0.0, "share_with_under_four_bonds": 0.0}, "largest_force_left_ev_angstrom": 0.048, "quench_ps": 14.1, "structure_from_learned_potential": {"lattice_angstrom": [[11.361, 0.0, 0.0], [0.0, 11.361, 0.0], [0.0, 0.0, 31.638]], "sites_fractional": [["Ge", 0.0324, 0.0254, 0.4406], ["Ge", 0.2504, 0.2357, 0.4409], ["Ge", 0.9879, 0.4911, 0.4396], ["Ge", 0.2795, 0.7756, 0.449], ["Ge", 0.485, 0.0013, 0.4567], ["Ge", 0.7655, 0.2366, 0.4505], ["Ge", 0.5494, 0.526, 0.4531], ["Ge", 0.7365, 0.7376, 0.451], ["Ge", 0.1372, 0.3808, 0.4011], ["Ge", 0.388, 0.1203, 0.4011], ["Ge", 0.1352, 0.8721, 0.4021], ["Ge", 0.3907, 0.6234, 0.4089], ["Ge", 0.6379, 0.3718, 0.4073], ["Ge", 0.8817, 0.1257, 0.3999], ["Ge", 0.6213, 0.8811, 0.4093], ["Ge", 0.8714, 0.6347, 0.4015], ["Ge", 0.006, 0.2559, 0.358], ["Ge", 0.2554, 0.0011, 0.3579], ["Ge", 0.0027, 0.7533, 0.3589], ["Ge", 0.2604, 0.509, 0.3601], ["Ge", 0.5068, 0.2557, 0.3603], ["Ge", 0.7484, 0.998, 0.3609], ["Ge", 0.5035, 0.7543, 0.3614], ["Ge", 0.7507, 0.5004, 0.3592], ["Ge", 0.125, 0.125, 0.3142], ["Ge", 0.375, 0.375, 0.3142], ["Ge", 0.125, 0.625, 0.3142], ["Ge", 0.375, 0.875, 0.3142], ["Ge", 0.625, 0.125, 0.3142], ["Ge", 0.875, 0.375, 0.3142], ["Ge", 0.625, 0.625, 0.3142], ["Ge", 0.875, 0.875, 0.3142], ["Ge", 0.0, 0.0, 0.2693], ["Ge", 0.25, 0.25, 0.2693], ["Ge", 0.0, 0.5, 0.2693], ["Ge", 0.25, 0.75, 0.2693], ["Ge", 0.5, 0.0, 0.2693], ["Ge", 0.75, 0.25, 0.2693], ["Ge", 0.5, 0.5, 0.2693], ["Ge", 0.75, 0.75, 0.2693], ["Ge", 0.125, 0.375, 0.2244], ["Ge", 0.375, 0.125, 0.2244], ["Ge", 0.125, 0.875, 0.2244], ["Ge", 0.375, 0.625, 0.2244], ["Ge", 0.625, 0.375, 0.2244], ["Ge", 0.875, 0.125, 0.2244], ["Ge", 0.625, 0.875, 0.2244], ["Ge", 0.875, 0.625, 0.2244], ["Ge", 0.0, 0.25, 0.1795], ["Ge", 0.25, 0.0, 0.1795], ["Ge", 0.0, 0.75, 0.1795], ["Ge", 0.25, 0.5, 0.1795], ["Ge", 0.5, 0.25, 0.1795], ["Ge", 0.75, 0.0, 0.1795], ["Ge", 0.5, 0.75, 0.1795], ["Ge", 0.75, 0.5, 0.1795], ["Ge", 0.125, 0.125, 0.1347], ["Ge", 0.375, 0.375, 0.1347], ["Ge", 0.125, 0.625, 0.1347], ["Ge", 0.375, 0.875, 0.1347], ["Ge", 0.625, 0.125, 0.1347], ["Ge", 0.875, 0.375, 0.1347], ["Ge", 0.625, 0.625, 0.1347], ["Ge", 0.875, 0.875, 0.1347], ["Ge", 0.9979, 0.0038, 0.0878], ["Ge", 0.2474, 0.252, 0.0895], ["Ge", 0.9956, 0.5091, 0.0874], ["Ge", 0.2418, 0.7483, 0.0885], ["Ge", 0.4947, 0.0132, 0.0916], ["Ge", 0.7524, 0.2429, 0.087], ["Ge", 0.4994, 0.5003, 0.0882], ["Ge", 0.749, 0.7523, 0.0874], ["Ge", 0.1255, 0.381, 0.0461], ["Ge", 0.3747, 0.1333, 0.0439], ["Ge", 0.1082, 0.8678, 0.0429], ["Ge", 0.3706, 0.6264, 0.0439], ["Ge", 0.6184, 0.3643, 0.0441], ["Ge", 0.8862, 0.1295, 0.0372], ["Ge", 0.6284, 0.9, 0.0496], ["Ge", 0.8707, 0.6307, 0.0373], ["Ge", 0.9986, 0.2848, 0.9935], ["Ge", 0.2657, 0.9773, 0.0082], ["Ge", 0.9548, 0.7865, 0.987], ["Ge", 0.2587, 0.4857, 0.9978], ["Ge", 0.4731, 0.2739, 0.9921], ["Ge", 0.7601, 0.9926, 0.9941], ["Ge", 0.4844, 0.7858, 0.0115], ["Ge", 0.7637, 0.4659, 0.0007], ["O", 0.8492, 0.2222, 0.614], ["N", 0.5057, 0.2346, 0.937], ["O", 0.6318, 0.3345, 0.6448], ["Si", 0.9388, 0.0804, 0.8596], ["Ti", 0.102, 0.9946, 0.6147], ["O", 0.6058, 0.7149, 0.9834], ["Ti", 0.1621, 0.1352, 0.9251], ["O", 0.6812, 0.0792, 0.9559], ["O", 0.9379, 0.4357, 0.7854], ["O", 0.998, 0.0507, 0.573], ["Ti", 0.1614, 0.3879, 0.9082], ["Ti", 0.9334, 0.5063, 0.8379], ["Ti", 0.5743, 0.4969, 0.6597], ["N", 0.7848, 0.4594, 0.5412], ["O", 0.0563, 0.736, 0.7196], ["O", 0.1037, 0.1685, 0.7594], ["Ti", 0.6898, 0.5292, 0.9036], ["O", 0.7123, 0.2366, 0.8948], ["N", 0.0842, 0.276, 0.9445], ["N", 0.3796, 0.8841, 0.9815], ["O", 0.4074, 0.1306, 0.59], ["O", 0.3627, 0.6393, 0.5754], ["O", 0.3689, 0.3864, 0.9745], ["N", 0.0223, 0.8978, 0.6499], ["Ti", 0.4175, 0.3341, 0.8957], ["O", 0.8383, 0.4608, 0.6428], ["O", 0.3759, 0.8947, 0.5603], ["N", 0.8379, 0.5629, 0.7198], ["O", 0.513, 0.4622, 0.5044], ["O", 0.2216, 0.7427, 0.5025], ["O", 0.8767, 0.1204, 0.7571], ["N", 0.8217, 0.8642, 0.9653], ["O", 0.3919, 0.905, 0.8569], ["O", 0.6065, 0.2017, 0.7313], ["N", 0.5428, 0.4604, 0.872], ["N", 0.8246, 0.3204, 0.7174], ["Ti", 0.5514, 0.1977, 0.6176], ["N", 0.6707, 0.6265, 0.6687], ["Si", 0.8178, 0.5889, 0.6664], ["O", 0.566, 0.0672, 0.878], ["O", 0.6304, 0.0845, 0.6422], ["N", 0.3284, 0.2971, 0.7549], ["O", 0.7044, 0.2925, 0.81], ["N", 0.8946, 0.6896, 0.638], ["O", 0.773, 0.0277, 0.5457], ["O", 0.0559, 0.7564, 0.9447], ["O", 0.6744, 0.4651, 0.9542], ["Si", 0.322, 0.4463, 0.7673], ["Ti", 0.1402, 0.5905, 0.5171], ["N", 0.3815, 0.0761, 0.7339], ["Ti", 0.449, 0.2186, 0.7205], ["O", 0.5628, 0.8751, 0.9215], ["O", 0.4442, 0.8694, 0.7797], ["O", 0.3222, 0.0297, 0.9147], ["O", 0.0026, 0.029, 0.8176], ["Ti", 0.7475, 0.2119, 0.7585], ["Si", 0.3659, 0.816, 0.818], ["O", 0.6489, 0.1214, 0.4616], ["Si", 0.4157, 0.5216, 0.5974], ["N", 0.2567, 0.4967, 0.498], ["O", 0.7224, 0.8582, 0.6203], ["N", 0.6503, 0.6285, 0.4797], ["Ti", 0.0581, 0.7337, 0.6211], ["Ti", 0.6497, 0.1207, 0.5207], ["O", 0.2425, 0.0712, 0.5405], ["N", 0.2259, 0.7765, 0.7972], ["Ti", 0.6782, 0.5939, 0.7339], ["Ti", 0.2882, 0.2495, 0.6256], ["O", 0.3057, 0.8622, 0.7139], ["N", 0.7983, 0.4413, 0.8632], ["N", 0.1702, 0.5238, 0.951], ["Ti", 0.8747, 0.1686, 0.561], ["Ti", 0.6759, 0.9627, 0.8444], ["Si", 0.4234, 0.9275, 0.7329], ["Ti", 0.2765, 0.7697, 0.5604], ["O", 0.1894, 0.1279, 0.6319], ["O", 0.5572, 0.5132, 0.589], ["O", 0.3209, 0.4756, 0.8912], ["O", 0.7191, 0.7651, 0.7622], ["O", 0.4554, 0.247, 0.8499], ["Si", 0.7413, 0.6993, 0.8106], ["N", 0.2654, 0.2454, 0.894], ["O", 0.1764, 0.8576, 0.5956], ["Ti", 0.6819, 0.7674, 0.9375], ["Si", 0.9137, 0.437, 0.7349], ["O", 0.2859, 0.5096, 0.7225], ["N", 0.5625, 0.9072, 0.7117], ["O", 0.4183, 0.2426, 0.6607], ["Ti", 0.6621, 0.556, 0.5411], ["Ti", 0.3633, 0.3994, 0.5179], ["O", 0.2286, 0.514, 0.7994], ["O", 0.3337, 0.2681, 0.4875], ["Ti", 0.5883, 0.4392, 0.8165], ["O", 0.9187, 0.8113, 0.5722], ["O", 0.3688, 0.8922, 0.4646], ["Ti", 0.1717, 0.6656, 0.922], ["N", 0.7912, 0.9244, 0.7069], ["Si", 0.807, 0.7581, 0.6003], ["O", 0.5821, 0.4699, 0.7165], ["Si", 0.2377, 0.6416, 0.8237], ["Ti", 0.0991, 0.1153, 0.5192], ["Ti", 0.6736, 0.9402, 0.6665], ["O", 0.052, 0.4357, 0.8696], ["O", 0.6092, 0.2175, 0.566], ["N", 0.4913, 0.0514, 0.5129], ["N", 0.1321, 0.1437, 0.4615], ["O", 0.4147, 0.5247, 0.6484], ["Ti", 0.3806, 0.1032, 0.8659], ["O", 0.6892, 0.7977, 0.8427], ["Ti", 0.1712, 0.4936, 0.6831], ["Si", 0.7834, 0.2945, 0.8565], ["N", 0.7922, 0.235, 0.5102], ["Si", 0.6182, 0.1499, 0.9179], ["O", 0.8798, 0.3793, 0.9791], ["O", 0.8807, 0.3759, 0.4536], ["O", 0.8144, 0.826, 0.4885], ["O", 0.126, 0.6595, 0.5705], ["Si", 0.0048, 0.0677, 0.7687], ["N", 0.6653, 0.5744, 0.7961], ["O", 0.036, 0.0716, 0.8961], ["O", 0.3315, 0.7209, 0.9182], ["O", 0.1394, 0.6262, 0.6516], ["N", 0.0478, 0.9493, 0.7397], ["O", 0.1685, 0.0605, 0.9759], ["O", 0.3557, 0.3945, 0.5803], ["N", 0.0041, 0.5265, 0.4956], ["O", 0.9004, 0.2169, 0.8481], ["Ti", 0.8845, 0.9136, 0.5276], ["O", 0.4522, 0.4602, 0.7868], ["O", 0.2849, 0.0882, 0.8206], ["N", 0.6803, 0.9994, 0.7885], ["O", 0.2051, 0.3676, 0.6476], ["Si", 0.6856, 0.905, 0.7473], ["O", 0.1477, 0.6468, 0.8639], ["O", 0.573, 0.6567, 0.9045], ["Ti", 0.4036, 0.8804, 0.9211], ["Ti", 0.4331, 0.5986, 0.8844], ["O", 0.8159, 0.01, 0.8674], ["N", 0.0022, 0.9885, 0.4963], ["Ti", 0.792, 0.3167, 0.6573], ["O", 0.0389, 0.4426, 0.709], ["O", 0.7254, 0.6834, 0.5688], ["Ti", 0.2595, 0.1536, 0.7699], ["Ti", 0.1668, 0.8267, 0.7441], ["O", 0.8742, 0.6575, 0.8228], ["O", 0.7862, 0.6535, 0.9178], ["Ti", 0.9543, 0.861, 0.7025], ["Si", 0.3816, 0.0375, 0.5499], ["O", 0.0071, 0.2553, 0.5381], ["Ti", 0.9015, 0.3873, 0.5141], ["N", 0.3866, 0.6718, 0.8346]]}, "structure_after_r2scan": {"lattice_angstrom": [[11.361, 0.0, 0.0], [0.0, 11.361, 0.0], [0.0, 0.0, 31.638]], "sites_fractional": [["Ge", 0.0269, 0.0225, 0.4411], ["Ge", 0.2419, 0.2348, 0.4416], ["Ge", 0.98, 0.4877, 0.4403], ["Ge", 0.2764, 0.7774, 0.4487], ["Ge", 0.4787, 0.9998, 0.4561], ["Ge", 0.7605, 0.2345, 0.4498], ["Ge", 0.5449, 0.5237, 0.4536], ["Ge", 0.7317, 0.732, 0.451], ["Ge", 0.1317, 0.3812, 0.4022], ["Ge", 0.3817, 0.1218, 0.4021], ["Ge", 0.131, 0.8716, 0.4025], ["Ge", 0.3873, 0.6233, 0.4099], ["Ge", 0.6331, 0.3705, 0.408], ["Ge", 0.8782, 0.123, 0.4004], ["Ge", 0.6171, 0.8782, 0.4106], ["Ge", 0.8681, 0.6322, 0.4018], ["Ge", 0.0037, 0.2534, 0.3581], ["Ge", 0.2534, 0.9998, 0.3578], ["Ge", 0.0003, 0.7509, 0.3585], ["Ge", 0.2577, 0.507, 0.3601], ["Ge", 0.5041, 0.254, 0.36], ["Ge", 0.7452, 0.995, 0.3607], ["Ge", 0.5015, 0.7529, 0.3612], ["Ge", 0.7478, 0.4973, 0.359], ["Ge", 0.125, 0.125, 0.3142], ["Ge", 0.375, 0.375, 0.3142], ["Ge", 0.125, 0.625, 0.3142], ["Ge", 0.375, 0.875, 0.3142], ["Ge", 0.625, 0.125, 0.3142], ["Ge", 0.875, 0.375, 0.3142], ["Ge", 0.625, 0.625, 0.3142], ["Ge", 0.875, 0.875, 0.3142], ["Ge", 0.0, 0.0, 0.2693], ["Ge", 0.25, 0.25, 0.2693], ["Ge", 0.0, 0.5, 0.2693], ["Ge", 0.25, 0.75, 0.2693], ["Ge", 0.5, 0.0, 0.2693], ["Ge", 0.75, 0.25, 0.2693], ["Ge", 0.5, 0.5, 0.2693], ["Ge", 0.75, 0.75, 0.2693], ["Ge", 0.125, 0.375, 0.2244], ["Ge", 0.375, 0.125, 0.2244], ["Ge", 0.125, 0.875, 0.2244], ["Ge", 0.375, 0.625, 0.2244], ["Ge", 0.625, 0.375, 0.2244], ["Ge", 0.875, 0.125, 0.2244], ["Ge", 0.625, 0.875, 0.2244], ["Ge", 0.875, 0.625, 0.2244], ["Ge", 0.0, 0.25, 0.1795], ["Ge", 0.25, 0.0, 0.1795], ["Ge", 0.0, 0.75, 0.1795], ["Ge", 0.25, 0.5, 0.1795], ["Ge", 0.5, 0.25, 0.1795], ["Ge", 0.75, 0.0, 0.1795], ["Ge", 0.5, 0.75, 0.1795], ["Ge", 0.75, 0.5, 0.1795], ["Ge", 0.125, 0.125, 0.1347], ["Ge", 0.375, 0.375, 0.1347], ["Ge", 0.125, 0.625, 0.1347], ["Ge", 0.375, 0.875, 0.1347], ["Ge", 0.625, 0.125, 0.1347], ["Ge", 0.875, 0.375, 0.1347], ["Ge", 0.625, 0.625, 0.1347], ["Ge", 0.875, 0.875, 0.1347], ["Ge", 0.9994, 0.0017, 0.0886], ["Ge", 0.2494, 0.2497, 0.0903], ["Ge", 0.9959, 0.5074, 0.0881], ["Ge", 0.2425, 0.7456, 0.0892], ["Ge", 0.4959, 0.0116, 0.0919], ["Ge", 0.7527, 0.2409, 0.0874], ["Ge", 0.4996, 0.4981, 0.0888], ["Ge", 0.7498, 0.7511, 0.0881], ["Ge", 0.1247, 0.3766, 0.0478], ["Ge", 0.3727, 0.1277, 0.044], ["Ge", 0.1081, 0.8637, 0.0444], ["Ge", 0.3687, 0.6213, 0.0443], ["Ge", 0.616, 0.36, 0.0448], ["Ge", 0.884, 0.1229, 0.0377], ["Ge", 0.627, 0.8956, 0.0502], ["Ge", 0.8693, 0.627, 0.0378], ["Ge", 0.9988, 0.2777, 0.9966], ["Ge", 0.2651, 0.9697, 0.0095], ["Ge", 0.9556, 0.7817, 0.9895], ["Ge", 0.2569, 0.4788, 0.9994], ["Ge", 0.4722, 0.2672, 0.9932], ["Ge", 0.7577, 0.985, 0.9954], ["Ge", 0.4836, 0.7796, 0.0136], ["Ge", 0.7633, 0.4599, 0.0028], ["O", 0.8445, 0.2139, 0.6147], ["N", 0.5045, 0.2275, 0.9382], ["O", 0.6301, 0.3307, 0.6457], ["Si", 0.9364, 0.07, 0.8601], ["Ti", 0.1016, 0.991, 0.6145], ["O", 0.6037, 0.7047, 0.9861], ["Ti", 0.1594, 0.1269, 0.9264], ["O", 0.6801, 0.0718, 0.9569], ["O", 0.9334, 0.4233, 0.7862], ["O", 0.9948, 0.0481, 0.5747], ["Ti", 0.1586, 0.3807, 0.9104], ["Ti", 0.9312, 0.4955, 0.8387], ["Ti", 0.5719, 0.4926, 0.66], ["N", 0.7777, 0.4499, 0.5434], ["O", 0.0492, 0.7291, 0.7203], ["O", 0.099, 0.1601, 0.7598], ["Ti", 0.6887, 0.5178, 0.9051], ["O", 0.707, 0.2263, 0.8943], ["N", 0.0865, 0.2684, 0.948], ["N", 0.38, 0.8774, 0.9826], ["O", 0.4052, 0.1303, 0.5902], ["O", 0.3606, 0.6416, 0.5767], ["O", 0.3663, 0.3786, 0.9775], ["N", 0.0261, 0.8938, 0.6512], ["Ti", 0.4134, 0.3208, 0.8957], ["O", 0.8395, 0.4568, 0.6427], ["O", 0.3738, 0.8957, 0.5615], ["N", 0.8382, 0.5564, 0.7206], ["O", 0.5065, 0.458, 0.5044], ["O", 0.2162, 0.7425, 0.5027], ["O", 0.8699, 0.1109, 0.7588], ["N", 0.8188, 0.8537, 0.9684], ["O", 0.3849, 0.8973, 0.8575], ["O", 0.6063, 0.1964, 0.7325], ["N", 0.5439, 0.4501, 0.871], ["N", 0.8259, 0.3161, 0.7166], ["Ti", 0.5505, 0.1926, 0.6183], ["N", 0.6704, 0.6203, 0.6697], ["Si", 0.8185, 0.5838, 0.6674], ["O", 0.5624, 0.0532, 0.8802], ["O", 0.6231, 0.0801, 0.6463], ["N", 0.3281, 0.2883, 0.7545], ["O", 0.7034, 0.2859, 0.8101], ["N", 0.8932, 0.6884, 0.6402], ["O", 0.7699, 0.0201, 0.5453], ["O", 0.0584, 0.7501, 0.9478], ["O", 0.6771, 0.4516, 0.9554], ["Si", 0.32, 0.4377, 0.767], ["Ti", 0.1326, 0.5909, 0.5173], ["N", 0.3794, 0.0693, 0.7345], ["Ti", 0.4484, 0.2107, 0.7206], ["O", 0.5613, 0.8615, 0.9228], ["O", 0.4378, 0.8634, 0.7808], ["O", 0.3228, 0.0228, 0.916], ["O", 0.0007, 0.0199, 0.8181], ["Ti", 0.7501, 0.2144, 0.757], ["Si", 0.3602, 0.8075, 0.8185], ["O", 0.645, 0.1171, 0.4606], ["Si", 0.4127, 0.5218, 0.5978], ["N", 0.252, 0.497, 0.5016], ["O", 0.7208, 0.8534, 0.6211], ["N", 0.6473, 0.6231, 0.481], ["Ti", 0.0575, 0.7292, 0.6205], ["Ti", 0.6478, 0.115, 0.5191], ["O", 0.2367, 0.0702, 0.5425], ["N", 0.2209, 0.7661, 0.7975], ["Ti", 0.6769, 0.5868, 0.7341], ["Ti", 0.2861, 0.2445, 0.6255], ["O", 0.3003, 0.8562, 0.7151], ["N", 0.799, 0.4307, 0.8648], ["N", 0.1702, 0.5174, 0.9522], ["Ti", 0.8687, 0.1618, 0.5606], ["Ti", 0.6741, 0.9484, 0.8464], ["Si", 0.4197, 0.9196, 0.7335], ["Ti", 0.2757, 0.7704, 0.5593], ["O", 0.1893, 0.1219, 0.6332], ["O", 0.5538, 0.5111, 0.5892], ["O", 0.3228, 0.4651, 0.8936], ["O", 0.7184, 0.7548, 0.7631], ["O", 0.4523, 0.2307, 0.8509], ["Si", 0.741, 0.6892, 0.8114], ["N", 0.2627, 0.2385, 0.896], ["O", 0.1708, 0.8523, 0.5943], ["Ti", 0.6804, 0.756, 0.9402], ["Si", 0.9149, 0.432, 0.7353], ["O", 0.2859, 0.5038, 0.7227], ["N", 0.5592, 0.8965, 0.7132], ["O", 0.4157, 0.2388, 0.661], ["Ti", 0.6598, 0.5521, 0.5412], ["Ti", 0.3586, 0.3958, 0.5188], ["O", 0.2262, 0.5033, 0.7998], ["O", 0.3232, 0.2656, 0.4889], ["Ti", 0.586, 0.4305, 0.816], ["O", 0.9176, 0.808, 0.5738], ["O", 0.3629, 0.8929, 0.4674], ["Ti", 0.1701, 0.6593, 0.9226], ["N", 0.7863, 0.9163, 0.7077], ["Si", 0.8062, 0.7527, 0.6015], ["O", 0.5779, 0.4649, 0.717], ["Si", 0.2347, 0.6312, 0.824], ["Ti", 0.0933, 0.1135, 0.5195], ["Ti", 0.6681, 0.932, 0.6673], ["O", 0.0485, 0.4275, 0.8721], ["O", 0.6145, 0.2048, 0.5677], ["N", 0.4857, 0.0529, 0.5125], ["N", 0.1243, 0.142, 0.4626], ["O", 0.4126, 0.5242, 0.649], ["Ti", 0.3782, 0.0875, 0.8655], ["O", 0.6873, 0.7829, 0.8449], ["Ti", 0.1713, 0.4894, 0.6829], ["Si", 0.7805, 0.2842, 0.8566], ["N", 0.7874, 0.2275, 0.5099], ["Si", 0.615, 0.1399, 0.9186], ["O", 0.8833, 0.3765, 0.9834], ["O", 0.8709, 0.3751, 0.4542], ["O", 0.8122, 0.8174, 0.4893], ["O", 0.1216, 0.6534, 0.571], ["Si", 0.9999, 0.0595, 0.7692], ["N", 0.6652, 0.5651, 0.7961], ["O", 0.0327, 0.0647, 0.8971], ["O", 0.328, 0.7138, 0.9195], ["O", 0.1384, 0.6239, 0.6526], ["N", 0.0425, 0.9403, 0.7405], ["O", 0.1664, 0.0456, 0.9756], ["O", 0.3523, 0.3947, 0.5811], ["N", 0.997, 0.5214, 0.4969], ["O", 0.8976, 0.2068, 0.8491], ["Ti", 0.8809, 0.9063, 0.5277], ["O", 0.4488, 0.4519, 0.7876], ["O", 0.2787, 0.0801, 0.8203], ["N", 0.6753, 0.9816, 0.7914], ["O", 0.2036, 0.3625, 0.6482], ["Si", 0.6817, 0.8944, 0.7483], ["O", 0.1467, 0.6356, 0.8647], ["O", 0.568, 0.6412, 0.9084], ["Ti", 0.4018, 0.8711, 0.9227], ["Ti", 0.4336, 0.5856, 0.8844], ["O", 0.8151, 0.9976, 0.8688], ["N", 0.9956, 0.9872, 0.4974], ["Ti", 0.7912, 0.3129, 0.656], ["O", 0.0419, 0.4389, 0.7107], ["O", 0.727, 0.6754, 0.5702], ["Ti", 0.2557, 0.1455, 0.7696], ["Ti", 0.1614, 0.8173, 0.7445], ["O", 0.8735, 0.6472, 0.8242], ["O", 0.7831, 0.643, 0.9193], ["Ti", 0.9506, 0.8533, 0.7019], ["Si", 0.3772, 0.0383, 0.5497], ["O", 0.9995, 0.2516, 0.539], ["Ti", 0.8945, 0.3839, 0.5145], ["N", 0.3821, 0.6643, 0.8357]]}, "definitions": "The barrier for holes is the channel's valence edge less the insulator's, and that for electrons is the insulator's conduction edge less the channel's. By our own rule, the glass's valence edge passes over one filled level for every 20 anions, which in oxides usually puts it 0.2 to 0.7 eV under the highest, and with nitrogen can put it further. Its conduction edge passes over up to as many empty levels that are spread over fewer than ten atoms.", "run_times": ["r²SCAN and HSE06 on the channel's crystal in our DFT code (8 atoms): 44 s on 16 vCPUs (Intel Xeon).", "melt, quench and vibrations of the glass with PET-MAD, 6 runs (110 atoms): 1,357 to 1,511 s each on 4 vCPUs (Intel Xeon).", "r²SCAN relaxation of the glass in our DFT code, 6 runs (110 atoms): 198 to 431 s each on 16 vCPUs (AMD EPYC, Intel Xeon).", "levels of the glass in our DFT code, once with HSE06 and twice with dielectric-dependent PBE0, 6 runs (110 atoms): 346 to 658 s each on 16 vCPUs (AMD EPYC, Intel Xeon).", "melt and quench of the insulator on the channel with PET-MAD, 10 runs (239 atoms): 668 to 1,342 s each on 16 vCPUs (AMD EPYC, Intel Xeon).", "r²SCAN relaxation of the stack in our DFT code, 10 runs (239 atoms): 258 to 755 s each on 16 vCPUs (AMD EPYC, Intel Xeon)."]}